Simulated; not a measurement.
{"formula": "Li(NH3)B3H8", "space_group": "Cc", "property": "Raman spectrum", "method": {"name": "harmonic modes at Γ, from force constants by displacements in r²SCAN+rVV10, and Born charges and Raman tensors by perturbation theory in r²SCAN, with Placzek's formula for a powder's areas at 532 nm and 300 K, off resonance", "program": "The DFT code, with our own scripts for the modes, their symmetries and their areas", "known_error": "In our tests on 40 insulators, half of 110 measured Raman lines were met within 1.4%, and nine in ten within 7%; the line of largest area was the one that is measured strongest in 8 of 10 crystals (whose spectra we took from memory), and no efficiency was set against a measured one."}, "notes": ["Strongest means of largest area. Widths aren't calculated, and a narrow line may stand taller.", "Only a few kinds of bond are examined in naming a mode's motion, so it may also stretch others.", "Polar modes are given at their transverse frequencies, with only the Raman area that is scattered within about 15 cm⁻¹ of those. Their longitudinal and oblique waves scatter at other frequencies, and are left out of the lines, the total and the shares.", "Stability away from Γ wasn't calculated.", "The remaining notes are on the crystal's structure and ground state.", "The gap in r²SCAN+rVV10 is typically 20 to 30% too narrow, by our tests."], "caution": "Some of these results are doubtful; see the notes after them.", "values": {"lines_allowed_by_symmetry": 93, "strongest_line_cm-1": 2506, "strongest_line_percent_of_area": 20, "strongest_line_efficiency_1e-9_per_cm_per_sr": 130, "total_efficiency_1e-9_per_cm_per_sr": 670, "lines": [{"frequency_cm-1": 51, "symmetry": "A′", "area_percent_of_strongest": 3, "kinetic_energy_and_motion": "B 58%, H 31%"}, {"frequency_cm-1": 51, "symmetry": "A″", "area_percent_of_strongest": 5, "kinetic_energy_and_motion": "B 55%, H 30%"}, {"frequency_cm-1": 84, "symmetry": "A″", "area_percent_of_strongest": 1, "kinetic_energy_and_motion": "H 38%, B 35%, N 24%"}, {"frequency_cm-1": 87, "symmetry": "A′", "area_percent_of_strongest": 1, "kinetic_energy_and_motion": "B 45%, H 30%"}, {"frequency_cm-1": 100, "symmetry": "A″", "area_percent_of_strongest": 2, "kinetic_energy_and_motion": "N 40%, H 32%, B 28%"}, {"frequency_cm-1": 109, "symmetry": "A′", "area_percent_of_strongest": 5, "kinetic_energy_and_motion": "N 46%, H 30%, B 22%; shifts NH₃ groups"}, {"frequency_cm-1": 119, "symmetry": "A″", "area_percent_of_strongest": "<1", "kinetic_energy_and_motion": "N 45%, H 22%, B 22%"}, {"frequency_cm-1": 135, "symmetry": "A′", "area_percent_of_strongest": 4, "kinetic_energy_and_motion": "H 41%, N 25%, B 18%"}, {"frequency_cm-1": 143, "symmetry": "A″", "area_percent_of_strongest": "<1", "kinetic_energy_and_motion": "N 38%, H 26%, B 24%"}, {"frequency_cm-1": 148, "symmetry": "A″", "area_percent_of_strongest": 2, "kinetic_energy_and_motion": "H 41%, Li 29%, B 21%"}, {"frequency_cm-1": 148, "symmetry": "A′", "area_percent_of_strongest": 6, "kinetic_energy_and_motion": "B 45%, H 23%, N 19%"}, {"frequency_cm-1": 149, "symmetry": "A″", "area_percent_of_strongest": 3, "kinetic_energy_and_motion": "H 86%; turns NH₃ groups"}, {"frequency_cm-1": 156, "symmetry": "A′", "area_percent_of_strongest": 5, "kinetic_energy_and_motion": "H 81%; turns NH₃ groups"}, {"frequency_cm-1": 162, "symmetry": "A′", "area_percent_of_strongest": 4, "kinetic_energy_and_motion": "N 43%, H 34%, B 16%; shifts NH₃ groups"}, {"frequency_cm-1": 219, "symmetry": "A″", "area_percent_of_strongest": 3, "kinetic_energy_and_motion": "B 71%, H 25%"}, {"frequency_cm-1": 235, "symmetry": "A″", "area_percent_of_strongest": "<1", "kinetic_energy_and_motion": "B 56%, H 28%"}, {"frequency_cm-1": 296, "symmetry": "A″", "area_percent_of_strongest": "<1", "kinetic_energy_and_motion": "H 82%; bends B₃H₈ groups"}, {"frequency_cm-1": 299, "symmetry": "A″", "area_percent_of_strongest": "<1", "kinetic_energy_and_motion": "Li 66%, H 24%"}, {"frequency_cm-1": 300, "symmetry": "A′", "area_percent_of_strongest": 1, "kinetic_energy_and_motion": "H 39%, Li 34%, B 26%"}, {"frequency_cm-1": 317, "symmetry": "A′", "area_percent_of_strongest": "<1", "kinetic_energy_and_motion": "H 80%; bends B₃H₈ groups"}, {"frequency_cm-1": 323, "symmetry": "A′", "area_percent_of_strongest": 2, "kinetic_energy_and_motion": "B 48%, H 32%, Li 19%"}, {"frequency_cm-1": 337, "symmetry": "A′", "area_percent_of_strongest": "<1", "kinetic_energy_and_motion": "Li 41%, B 29%, H 28%"}, {"frequency_cm-1": 370, "symmetry": "A″", "area_percent_of_strongest": "<1", "kinetic_energy_and_motion": "H 97%; bends B₃H₈ groups"}, {"frequency_cm-1": 382, "symmetry": "A′", "area_percent_of_strongest": 1, "kinetic_energy_and_motion": "H 96%; bends B₃H₈ groups"}, {"frequency_cm-1": 408, "symmetry": "A″", "area_percent_of_strongest": "<1", "kinetic_energy_and_motion": "B 39%, H 37%, Li 22%"}, {"frequency_cm-1": 464, "symmetry": "A′", "area_percent_of_strongest": 2, "kinetic_energy_and_motion": "H 69%, Li 17%; turns NH₃ groups"}, {"frequency_cm-1": 482, "symmetry": "A′", "area_percent_of_strongest": "<1", "kinetic_energy_and_motion": "H 68%, Li 20%; turns NH₃ groups"}, {"frequency_cm-1": 483, "symmetry": "A″", "area_percent_of_strongest": 1, "kinetic_energy_and_motion": "H 61%, Li 25%; turns NH₃ groups"}, {"frequency_cm-1": 501, "symmetry": "A″", "area_percent_of_strongest": 2, "kinetic_energy_and_motion": "H 49%, Li 35%"}, {"frequency_cm-1": 504, "symmetry": "A″", "area_percent_of_strongest": "<1", "kinetic_energy_and_motion": "Li 56%, H 26%, N 16%"}, {"frequency_cm-1": 506, "symmetry": "A′", "area_percent_of_strongest": 1, "kinetic_energy_and_motion": "Li 73%, N 19%"}, {"frequency_cm-1": 549, "symmetry": "A′", "area_percent_of_strongest": 7, "kinetic_energy_and_motion": "B 81%, H 18%; stretches B–B"}, {"frequency_cm-1": 555, "symmetry": "A″", "area_percent_of_strongest": 1, "kinetic_energy_and_motion": "B 78%, H 17%; stretches B–B"}, {"frequency_cm-1": 683, "symmetry": "A′", "area_percent_of_strongest": 1, "kinetic_energy_and_motion": "B 75%, H 25%; stretches B–B"}, {"frequency_cm-1": 689, "symmetry": "A″", "area_percent_of_strongest": 4, "kinetic_energy_and_motion": "B 76%, H 24%; stretches B–B"}, {"frequency_cm-1": 761, "symmetry": "A′", "area_percent_of_strongest": 11, "kinetic_energy_and_motion": "H 66%, B 34%; bends B₃H₈ groups"}, {"frequency_cm-1": 763, "symmetry": "A″", "area_percent_of_strongest": "<1", "kinetic_energy_and_motion": "H 62%, B 36%; bends B₃H₈ groups"}, {"frequency_cm-1": 818, "symmetry": "A′", "area_percent_of_strongest": 6, "kinetic_energy_and_motion": "H 80%, B 19%; bends B₃H₈ groups"}, {"frequency_cm-1": 818, "symmetry": "A″", "area_percent_of_strongest": 3, "kinetic_energy_and_motion": "H 74%, B 25%; bends B₃H₈ groups"}, {"frequency_cm-1": 828, "symmetry": "A′", "area_percent_of_strongest": 24, "kinetic_energy_and_motion": "B 53%, H 47%"}, {"frequency_cm-1": 836, "symmetry": "A″", "area_percent_of_strongest": 4, "kinetic_energy_and_motion": "H 57%, B 42%"}, {"frequency_cm-1": 876, "symmetry": "A″", "area_percent_of_strongest": "<1", "kinetic_energy_and_motion": "H 76%, B 24%; bends B₃H₈ groups"}, {"frequency_cm-1": 879, "symmetry": "A′", "area_percent_of_strongest": 3, "kinetic_energy_and_motion": "H 76%, B 24%; bends B₃H₈ groups"}, {"frequency_cm-1": 885, "symmetry": "A″", "area_percent_of_strongest": 1, "kinetic_energy_and_motion": "H 60%, B 40%; bends B₃H₈ groups"}, {"frequency_cm-1": 886, "symmetry": "A′", "area_percent_of_strongest": "<1", "kinetic_energy_and_motion": "H 62%, B 38%; bends B₃H₈ groups"}, {"frequency_cm-1": 888, "symmetry": "A″", "area_percent_of_strongest": "<1", "kinetic_energy_and_motion": "H 67%, B 33%; bends B₃H₈ groups"}, {"frequency_cm-1": 888, "symmetry": "A′", "area_percent_of_strongest": "<1", "kinetic_energy_and_motion": "H 64%, B 36%; bends B₃H₈ groups"}, {"frequency_cm-1": 1006, "symmetry": "A′", "area_percent_of_strongest": 1, "kinetic_energy_and_motion": "H 96%; bends B₃H₈ groups"}, {"frequency_cm-1": 1009, "symmetry": "A″", "area_percent_of_strongest": "<1", "kinetic_energy_and_motion": "H 95%; bends B₃H₈ groups"}, {"frequency_cm-1": 1026, "symmetry": "A′", "area_percent_of_strongest": 1, "kinetic_energy_and_motion": "H 90%; bends B₃H₈ groups"}, {"frequency_cm-1": 1027, "symmetry": "A″", "area_percent_of_strongest": "<1", "kinetic_energy_and_motion": "H 87%; bends B₃H₈ groups"}, {"frequency_cm-1": 1034, "symmetry": "A″", "area_percent_of_strongest": 1, "kinetic_energy_and_motion": "H 96%; bends B₃H₈ groups"}, {"frequency_cm-1": 1035, "symmetry": "A′", "area_percent_of_strongest": 2, "kinetic_energy_and_motion": "H 92%; bends B₃H₈ groups"}, {"frequency_cm-1": 1152, "symmetry": "A′", "area_percent_of_strongest": 3, "kinetic_energy_and_motion": "H 90%; bends B₃H₈ groups"}, {"frequency_cm-1": 1154, "symmetry": "A″", "area_percent_of_strongest": 4, "kinetic_energy_and_motion": "H 91%; bends B₃H₈ groups"}, {"frequency_cm-1": 1155, "symmetry": "A″", "area_percent_of_strongest": 1, "kinetic_energy_and_motion": "H 98%; bends B₃H₈ groups"}, {"frequency_cm-1": 1157, "symmetry": "A′", "area_percent_of_strongest": 6, "kinetic_energy_and_motion": "H 99%; bends B₃H₈ groups"}, {"frequency_cm-1": 1210, "symmetry": "A′", "area_percent_of_strongest": "<1", "kinetic_energy_and_motion": "H 85%, N 15%; bends NH₃ groups"}, {"frequency_cm-1": 1211, "symmetry": "A″", "area_percent_of_strongest": "<1", "kinetic_energy_and_motion": "H 85%, N 15%; bends NH₃ groups"}, {"frequency_cm-1": 1262, "symmetry": "A″", "area_percent_of_strongest": 5, "kinetic_energy_and_motion": "H 95%; bends B₃H₈ groups"}, {"frequency_cm-1": 1270, "symmetry": "A′", "area_percent_of_strongest": 1, "kinetic_energy_and_motion": "H 90%; bends B₃H₈ groups"}, {"frequency_cm-1": 1272, "symmetry": "A″", "area_percent_of_strongest": 1, "kinetic_energy_and_motion": "H 90%; bends B₃H₈ groups"}, {"frequency_cm-1": 1272, "symmetry": "A′", "area_percent_of_strongest": 2, "kinetic_energy_and_motion": "H 93%; bends B₃H₈ groups"}, {"frequency_cm-1": 1378, "symmetry": "A″", "area_percent_of_strongest": 2, "kinetic_energy_and_motion": "H 96%; stretches B–H antisymmetrically"}, {"frequency_cm-1": 1384, "symmetry": "A′", "area_percent_of_strongest": "<1", "kinetic_energy_and_motion": "H 95%; stretches B–H antisymmetrically"}, {"frequency_cm-1": 1471, "symmetry": "A′", "area_percent_of_strongest": 4, "kinetic_energy_and_motion": "H 97%; stretches B–H"}, {"frequency_cm-1": 1471, "symmetry": "A″", "area_percent_of_strongest": "<1", "kinetic_energy_and_motion": "H 97%; stretches B–H"}, {"frequency_cm-1": 1643, "symmetry": "A′", "area_percent_of_strongest": 2, "kinetic_energy_and_motion": "H 95%; bends NH₃ groups"}, {"frequency_cm-1": 1648, "symmetry": "A″", "area_percent_of_strongest": "<1", "kinetic_energy_and_motion": "H 95%; bends NH₃ groups"}, {"frequency_cm-1": 1650, "symmetry": "A′", "area_percent_of_strongest": "<1", "kinetic_energy_and_motion": "H 95%; bends NH₃ groups"}, {"frequency_cm-1": 1653, "symmetry": "A″", "area_percent_of_strongest": "<1", "kinetic_energy_and_motion": "H 95%; bends NH₃ groups"}, {"frequency_cm-1": 2215, "symmetry": "A″", "area_percent_of_strongest": 12, "kinetic_energy_and_motion": "H 94%; stretches B–H"}, {"frequency_cm-1": 2216, "symmetry": "A′", "area_percent_of_strongest": 15, "kinetic_energy_and_motion": "H 94%; stretches B–H"}, {"frequency_cm-1": 2224, "symmetry": "A′", "area_percent_of_strongest": 44, "kinetic_energy_and_motion": "H 94%; stretches B–H"}, {"frequency_cm-1": 2225, "symmetry": "A″", "area_percent_of_strongest": 9, "kinetic_energy_and_motion": "H 94%; stretches B–H"}, {"frequency_cm-1": 2461, "symmetry": "A″", "area_percent_of_strongest": 6, "kinetic_energy_and_motion": "H 95%; stretches B–H symmetrically"}, {"frequency_cm-1": 2468, "symmetry": "A′", "area_percent_of_strongest": 9, "kinetic_energy_and_motion": "H 93%; stretches B–H"}, {"frequency_cm-1": 2468, "symmetry": "A″", "area_percent_of_strongest": 7, "kinetic_energy_and_motion": "H 95%; stretches B–H symmetrically"}, {"frequency_cm-1": 2477, "symmetry": "A′", "area_percent_of_strongest": 12, "kinetic_energy_and_motion": "H 94%; stretches B–H"}, {"frequency_cm-1": 2497, "symmetry": "A′", "area_percent_of_strongest": 13, "kinetic_energy_and_motion": "H 91%; stretches B–H"}, {"frequency_cm-1": 2501, "symmetry": "A′", "area_percent_of_strongest": 25, "kinetic_energy_and_motion": "H 91%; stretches B–H"}, {"frequency_cm-1": 2506, "symmetry": "A′", "area_percent_of_strongest": 100, "kinetic_energy_and_motion": "H 93%; stretches B–H"}, {"frequency_cm-1": 2507, "symmetry": "A″", "area_percent_of_strongest": 3, "kinetic_energy_and_motion": "H 95%; stretches B–H symmetrically"}, {"frequency_cm-1": 2518, "symmetry": "A″", "area_percent_of_strongest": 2, "kinetic_energy_and_motion": "H 90%; stretches B–H antisymmetrically"}, {"frequency_cm-1": 2527, "symmetry": "A″", "area_percent_of_strongest": 5, "kinetic_energy_and_motion": "H 90%; stretches B–H antisymmetrically"}, {"frequency_cm-1": 2575, "symmetry": "A′", "area_percent_of_strongest": 13, "kinetic_energy_and_motion": "H 89%; stretches B–H antisymmetrically"}, {"frequency_cm-1": 2577, "symmetry": "A″", "area_percent_of_strongest": 5, "kinetic_energy_and_motion": "H 89%; stretches B–H antisymmetrically"}, {"frequency_cm-1": 3448, "symmetry": "A′", "area_percent_of_strongest": 37, "kinetic_energy_and_motion": "H 98%; stretches N–H symmetrically"}, {"frequency_cm-1": 3449, "symmetry": "A″", "area_percent_of_strongest": "<1", "kinetic_energy_and_motion": "H 98%; stretches N–H symmetrically"}, {"frequency_cm-1": 3552, "symmetry": "A′", "area_percent_of_strongest": 3, "kinetic_energy_and_motion": "H 92%; stretches N–H antisymmetrically"}, {"frequency_cm-1": 3552, "symmetry": "A″", "area_percent_of_strongest": 5, "kinetic_energy_and_motion": "H 92%; stretches N–H antisymmetrically"}, {"frequency_cm-1": 3553, "symmetry": "A′", "area_percent_of_strongest": 5, "kinetic_energy_and_motion": "H 92%; stretches N–H antisymmetrically"}, {"frequency_cm-1": 3554, "symmetry": "A″", "area_percent_of_strongest": 2, "kinetic_energy_and_motion": "H 92%; stretches N–H antisymmetrically"}], "optical_modes_by_where_symmetry_allows_them": {"Raman and infrared": "46A′ + 47A″"}, "mean_electronic_permittivity": 2.37}, "structure": {"cell": {"a": 8.288, "b": 8.709, "c": 7.927, "beta": 109.76}, "sites": [["Li", "4a", 0, 0.1104, 0], ["B", "4a", 0.0521, 0.2383, 0.6235], ["B", "4a", 0.1317, 0.0704, 0.7589], ["B", "4a", 0.4072, 0.4011, 0.1602], ["N", "4a", 0.477, 0.1698, 0.5581], ["H", "4a", 0.065, 0.2408, 0.4767], ["H", "4a", 0.067, 0.3591, 0.6999], ["H", "4a", -0.0022, 0.3496, 0.1901], ["H", "4a", 0.1864, 0.0414, 0.2055], ["H", "4a", 0.1858, 0.0771, 0.9204], ["H", "4a", 0.2177, 0.1772, 0.7226], ["H", "4a", 0.332, 0.5063, 0.5473], ["H", "4a", 0.3339, 0.382, 0.2667], ["H", "4a", 0.3604, 0.1234, 0.4909], ["H", "4a", 0.3703, 0.2771, 0.0727], ["H", "4a", 0.5637, 0.1026, 0.528]], "relaxed_in": "r²SCAN+rVV10", "starting_structure": "a measured one from the Crystallography Open Database"}, "ground_state": {"method": "r²SCAN+rVV10", "program": "dft", "energy_above_hull_meV_per_atom": 78, "magnetic_order": "none"}, "notes_on_the_results": {"notes": ["In the vibration at 2506 cm⁻¹, with the largest move of an atom taken as 0.1 Å, the first-order changes of length include −0.01 to +0.11 Å for B–H (1.20 to 1.43 Å long, and changing most at 1.21) and −0.03 to −0.01 Å for Li–H (1.86 to 1.92 Å long, and changing most at 1.90).", "For the three strongest lines, the sites with at least 15% of the kinetic energy are: H8 (39%) and H1 (38%) in the A′ line at 2506 cm⁻¹; H6 (77%) and H10 (16%) in the A′ line at 2224 cm⁻¹; H9 (34%), H3 (32%) and H11 (31%) in the A′ line at 3448 cm⁻¹. An element's sites are numbered in the structure's order.", "The polar mode at 51 cm⁻¹ is so soft that a small error in the forces would move it far.", "The remaining notes are on the crystal's structure and ground state.", "Its volume ends 11% smaller than in the measured structure from which it began. The calculation leaves out thermal and zero-point expansion."]}, "run_times": {"this_property": ["r²SCAN+rVV10 finite-difference Γ-point phonons with their ground state (32 atoms, 45 k-points): 2.5 min on 16 vCPUs (AMD EPYC).", "r²SCAN DFPT permittivity and Born charges with their ground state (32 atoms, 45 k-points, further k-points of its own for the field's response): 11 s on 16 vCPUs (AMD EPYC).", "r²SCAN DFPT Raman tensors and χ⁽²⁾ with their ground state (32 atoms, 18 k-points, 48-point k-mesh for the density and further k-points of its own for the field's response): 30 s on 16 vCPUs (AMD EPYC).", "Together these used 50 vCPU-minutes."]}}